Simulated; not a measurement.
{"formula": "Eu11Zn6Sb12", "space_group": "C2/m", "property": "Mössbauer parameters", "of": {"nucleus": "151Eu"}, "method": {"name": "r²SCAN+rVV10", "program": "dft", "known_error": "In our tests its isomer shifts missed 26 measured ones by 1.3 mm/s on average, of a range of 14."}, "notes": ["The parameters are for atoms at rest. Velocities are for the γ ray of 21.54 keV. The coupling is eQVzz, for the ground level's tabulated quadrupole moment Q of +903 mb (Stone, IAEA, INDC(NDS)-0833, 2021). A site's number counts its element's sites in the structure's order.", "The isomer shift is against EuF₃, from the density at the nucleus by a straight line that is fitted to the measured shifts of 26 sites. It spreads the shifts of Eu(II) about half as widely again as they are measured. For Eu(III) it has held only in oxides and a fluoride. Beside Cl and Br, r²SCAN left that ion partly divalent, and its shift 4 mm/s too low. We haven't compared this nucleus's calculated couplings with measured ones.", "Spin–orbit coupling is left out, which can move the gradients at and beside Eu and Sb. In our tests it moved some heavy elements' by next to nothing, and Bi's in Bi₂Se₃ by over half.", "The gradients are those of the magnetic state, whose order, uneven filling of the orbitals or slight distortion can give a site a gradient or an asymmetry that the structure's symmetry forbids.", "In a metal, Eu that is really trivalent or of intermediate valence can come out too nearly divalent, with a shift that is several mm/s too low.", "Where the asymmetry is near 1, the signs and Vzz's axis say little.", "The remaining notes are on the crystal's structure and ground state.", "r²SCAN can make the volume of a compound of divalent Eu 5% too small."], "caution": "The crystal's structure or ground state is in some doubt; see the notes after the results.", "structure": {"cell": {"a": 31.72, "b": 4.558, "c": 12.159, "beta": 109.95}, "sites": [["Eu", "2a", 0, 0, 0], ["Eu", "4i", 0.0191, 0, 0.6766], ["Eu", "4i", 0.115, 0, 0.5106], ["Eu", "4i", 0.1256, 0, 0.0198], ["Eu", "4i", 0.1994, 0, 0.3453], ["Eu", "4i", 0.2802, 0, 0.1393], ["Zn", "4i", 0.2186, 0, 0.6702], ["Zn", "4i", 0.4007, 0, 0.2561], ["Zn", "4i", 0.4546, 0, 0.75], ["Sb", "4i", 0.0864, 0, 0.2355], ["Sb", "4i", 0.1466, 0, 0.7842], ["Sb", "4i", 0.2949, 0, 0.8596], ["Sb", "4i", 0.3072, 0, 0.4599], ["Sb", "4i", 0.4533, 0, 0.1186], ["Sb", "4i", 0.4545, 0, 0.4977]], "relaxed_in": "r²SCAN+rVV10", "starting_structure": "a calculated one from the Materials Project"}, "values": {"sites": {"Eu1": {"isomer_shift_mm_per_s": -10.2, "quadrupole_coupling_mm_per_s": 8.97, "Vzz_1e21_V_per_m2": 7.13, "asymmetry": 0.97}, "Eu2": {"isomer_shift_mm_per_s": -10.9, "quadrupole_coupling_mm_per_s": 9.7, "Vzz_1e21_V_per_m2": 7.72, "asymmetry": 0.06, "Vzz_axis": "along a"}, "Eu3": {"isomer_shift_mm_per_s": -9.1, "quadrupole_coupling_mm_per_s": -8.2, "Vzz_1e21_V_per_m2": -6.52, "asymmetry": 0.65, "Vzz_axis": "towards a neighbouring Sb"}, "Eu4": {"isomer_shift_mm_per_s": -10.6, "quadrupole_coupling_mm_per_s": 7.71, "Vzz_1e21_V_per_m2": 6.13, "asymmetry": 0.98}, "Eu5": {"isomer_shift_mm_per_s": -10.8, "quadrupole_coupling_mm_per_s": -6.16, "Vzz_1e21_V_per_m2": -4.9, "asymmetry": 0.25, "Vzz_axis": "towards a neighbouring Sb"}, "Eu6": {"isomer_shift_mm_per_s": -10.8, "quadrupole_coupling_mm_per_s": 12.35, "Vzz_1e21_V_per_m2": 9.83, "asymmetry": 0.07, "Vzz_axis": "at 72° to its shortest bond (to Sb)"}}, "mean_isomer_shift_mm_per_s": -10.4}, "ground_state": {"method": "r²SCAN+rVV10", "program": "dft", "energy_above_hull_meV_per_atom": 0, "magnetic_order": "ferromagnetic", "kind_of_order_is_decided_in_this_method": false}, "notes_on_the_results": {"notes": ["At Eu1 the asymmetry is so near 1 that the quadrupole coupling and Vzz have no sign.", "At Eu4 the asymmetry is so near 1 that the quadrupole coupling and Vzz have no sign.", "No hyperfine field is given, since in our tests at Eu and Gd its contact part was 3 to 8 times the whole measured field.", "The remaining notes are on the crystal's structure and ground state.", "The magnetic order is undecided, since the lowest states are too close to rank with confidence.", "r²SCAN puts europium's filled 4f states too high, which often closes a gap, and then makes its magnetic order unreliable. In that functional the crystal's electrons nearly fill whole bands, so the real one may well be a semiconductor.", "Spin–orbit coupling takes the ground state's density of states at the Fermi level from 0.17 to 0.43 per eV per atom.", "r²SCAN+rVV10 can choose the wrong magnetic order in a metal."]}, "run_times": {"this_property": ["r²SCAN+rVV10 single point with electric field gradients, 2 runs (29 atoms, spin-polarised): 3.1 min (80 k-points) and 11 min (160 k-points) on 16 vCPUs."]}}